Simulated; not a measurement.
{"formula": "Ba5Sb2OSe", "space_group": "P4/mmm", "property": "band gap", "method": {"name": "HSE06, without phonons or spin–orbit coupling, but for the values that name the coupling", "program": "dft", "known_error": "In our tests on 150 semiconductors to which it gave 1 to 4 eV, HSE06 missed the measured gap by 0.3 eV on average, and was up to about 1 eV too narrow in ionic ones."}, "notes": ["The change that spin–orbit coupling makes to the gap is from HSE06 made self-consistent with it.", "In our tests on 16 gaps under 4 eV, HSE06 with the coupling was 0.2 eV narrower than measured on average, and it can be 1 eV narrower in an ionic crystal."], "values": {"band_gap_eV": 1.14, "gap_type": "direct", "valence_top_at": "Γ", "conduction_bottom_at": "Γ", "least_direct_gap_eV": 1.14, "band_gap_with_spin_orbit_eV": 0.93, "least_direct_gap_with_spin_orbit_eV": 0.93}, "structure": {"cell": {"a": 5.152, "c": 12.444}, "sites": [["Ba", "1a", 0, 0, 0], ["Ba", "2e", 0, 0.5, 0.5], ["Ba", "2h", 0.5, 0.5, 0.2518], ["Sb", "2g", 0, 0, 0.2925], ["O", "1d", 0.5, 0.5, 0.5], ["Se", "1c", 0.5, 0.5, 0]], "relaxed_in": "r²SCAN+rVV10", "starting_structure": "a calculated one from the Alexandria database"}, "ground_state": {"method": "r²SCAN+rVV10", "program": "dft", "energy_above_hull_meV_per_atom": 51, "band_gap_eV": 0.86, "band_gap_with_spin_orbit_eV": 0.68, "magnetic_order": "none"}, "run_times": {"this_property": ["HSE06 single point with band energies (9 atoms, 64 k-points, bands at 1 k-point): 26 s on 16 vCPUs (AMD EPYC).", "HSE06 single point (9 atoms, 16 k-points): 10 s on 16 vCPUs (AMD EPYC).", "HSE06+SOC single point (9 atoms, 16 k-points): 49 s on 16 vCPUs (AMD EPYC).", "Together these used 23 vCPU-minutes."]}}